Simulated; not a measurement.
{"molecule": "RhH(CO)3", "what": "The cross section and rate for the ionisation of tricarbonylhydridorhodium by electrons, with its polarisability, in the gas", "formula": "C3HO3Rh", "ligands": {"CO": "carbonyl"}, "about": "Each species is calculated as one molecule in vacuum, in its lowest form found. Molecules are chosen to fill series, and some have never been made.", "series": ["The ions of MH(CO)3, in the gas", "The ions of Rh(CO)3X, in the gas", "The ions of RhH(CO)ₙ, in the gas"], "method": {"structure": "The lowest form found of the neutral, a singlet, from starts that the learned potential OrbMol-v2 proposed. It was relaxed in ωB97X-D3(BJ), in PySCF.", "cross_section": "The binary-encounter-Bethe (BEB) model of Kim and Rudd (Phys. Rev. A 50, 3954), a formula with no fitted constant, on the binding and kinetic energies of Hartree–Fock orbitals from PySCF 2.15.1. Those are in def2-TZVP. The level with the largest share (96%) of the orbital that ωB97X-D3(BJ)'s ion lacks is moved to ωB97M-V's vertical ionisation energy, as is any that lies above that, and the others keep Hartree–Fock's energies, which are often too deep. The rates depend strongly on those levels, so they're rougher than the peak. It's the total over all the ions that a collision gives, but leaves out excitation followed by autoionisation. Orbitals of like energies are listed together. Atoms beyond Ne have that basis uncontracted, and SBKJC core potentials, after Huo and Kim (Chem. Phys. Lett. 319, 576). Ionisation from those cores is left out.", "on_G₀W₀'s_levels": "The same sum, on ωB97X-D3(BJ)'s orbitals in that basis, with their binding energies from PySCF's G₀W₀ (density-fitted, by analytic continuation), and with no level moved. Each estimates a band of the photoelectron spectrum, without spin–orbit coupling, though beyond about 20 eV a real band often breaks up into satellites. Levels that DFT puts deeper than 40 eV only keep DFT's energies, and are marked so. A level's make-up is Löwdin's, in the free atoms' orbitals.", "dipole_and_polarisability": "ωB97M-V without its VV10 term, in PySCF, with all electrons in x2c-TZVPPall and diffuse functions. The polarisability is the electronic part alone, from the dipole in small static fields."}, "checks_against_measurements": ["On 1 measured peak cross section of a transition metal's compound, BEB on Hartree–Fock's levels is off by 0.30 Å² (2.0%), but that is too few to judge. BEB on G₀W₀'s levels is off by 9.7%.", "The rates, and the cross sections away from the peak, aren't checked.", "On 23 measured first photoelectron bands of transition metals' compounds (mostly closed shells), G₀W₀ is off by a mean of 0.25 eV (2.6%) and at most 0.7 eV, which passes the limit of 5% that was set beforehand. Their deeper levels aren't checked.", "On 16 measured polarisabilities (of hydrides, halides, three metallocenes and OsO4), ωB97M-V is off by a mean of 0.31 Å³ (3.6%), which passes the limit of 6% that was set beforehand, as do its trends. It had no case like this one, so this counts as unchecked."], "vertical_ionisation_energy_eV": {"ωB97M-V": 8.47, "PBE0-D3(BJ)": 8.56, "r²SCAN-D4": 8.69, "B2GP-PLYP-D3(BJ)": 8.78, "CCSD(T)": 8.6}, "Hartree–Fock_orbitals_[binding_eV,kinetic_eV,electrons]": [[9.8, 58.1, 2, "moved to the ionisation energy"], [11.3, 70.0, 4], [11.6, 35.9, 2], [12.0, 66.3, 2], [16.8, 51.3, 2], [17.9, 53.3, 10], [18.3, 51.2, 4], [19.5, 51.4, 2], [22.3, 71.0, 4], [22.8, 64.4, 2], [41.7, 78.2, 6], [64.4, 64.7, 6], [101.9, 43.2, 2], [310.2, 436.2, 6], [562.6, 794.4, 6]], "BEB_cross_section_Å²": {"10 eV": 0.202, "12 eV": 0.581, "15 eV": 1.71, "20 eV": 3.67, "30 eV": 7.72, "50 eV": 11.6, "70 eV": 12.9, "100 eV": 13.1, "200 eV": 11.2, "500 eV": 7.03, "1000 eV": 4.38}, "its_peak": {"eV": 92, "Å²": 13.2}, "BEB_rate_coefficient_for_Maxwellian_electrons_m³_per_s": {"kT = 2 eV": {"value": 3.4e-16, "with_the_methods'_highest_and_lowest_ionisation_energies": [3e-16, 3.4e-16]}, "kT = 3 eV": {"value": 2.4e-15, "with_the_methods'_highest_and_lowest_ionisation_energies": [2.2e-15, 2.4e-15]}, "kT = 5 eV": {"value": 1.5e-14, "with_the_methods'_highest_and_lowest_ionisation_energies": [1.4e-14, 1.5e-14]}, "kT = 10 eV": {"value": 7.9e-14, "with_the_methods'_highest_and_lowest_ionisation_energies": [7.7e-14, 7.9e-14]}}, "on_G₀W₀'s_levels": {"G₀W₀_levels_[binding_eV,kinetic_eV,electrons,make-up]": [[8.4, 62.0, 2, "78% Rh 4d"], [9.3, 69.8, 2, "90% Rh 4d"], [9.6, 68.8, 2, "84% Rh 4d"], [10.4, 66.1, 2, "72% Rh 4d"], [11.0, 35.6, 2, "51% H 1s"], [14.8, 52.7, 2, "41% C 2s, 30% C 2p"], [16.4, 54.2, 8, "56% O 2p, 27% C 2p"], [16.6, 53.1, 6, "64% O 2p, 30% C 2p"], [17.1, 57.3, 2, "40% O 2p"], [19.4, 70.8, 4, "54% O 2p, 20% O 2s"], [19.7, 60.8, 2, "33% O 2p, 28% C 2s"], [35.5, 79.3, 6, "57% O 2s"], [56.6, 65.3, 4, "99% Rh 4p", "DFT's"], [57.4, 64.8, 2, "97% Rh 4p", "DFT's"], [90.2, 43.9, 2, "95% Rh 4s", "DFT's"], [283.6, 435.4, 6, "99% C 1s", "DFT's"], [525.9, 793.7, 6, "100% O 1s", "DFT's"]], "BEB_cross_section_Å²": {"10 eV": 0.302, "12 eV": 1.14, "15 eV": 2.51, "20 eV": 5.25, "30 eV": 9.96, "50 eV": 14.1, "70 eV": 15.4, "100 eV": 15.5, "200 eV": 13.1, "500 eV": 8.07, "1000 eV": 5.0}, "its_peak": {"eV": 86, "Å²": 15.6}, "BEB_rate_coefficient_for_Maxwellian_electrons_m³_per_s": {"kT = 2 eV": 5.4e-16, "kT = 3 eV": 3.6e-15, "kT = 5 eV": 2.1e-14, "kT = 10 eV": 1e-13}, "agreement": "Its first level, at 8.37 eV, is 1% below ωB97M-V's vertical ionisation energy without its spin–orbit shift. Its peak is 19% above that on Hartree–Fock's levels, and its rate at kT = 3 eV is 52% above theirs."}, "in_ωB97M-V": {"dipole_moment_D": 0.82, "mean_polarisability_Å³": 12.2}, "atoms_in_ωB97X-D3(BJ)_Å": "Rh 0.000 0.000 0.000; H -1.362 0.323 -0.793; C 1.649 -0.392 0.961; O 2.607 -0.621 1.519; C 0.724 0.163 -1.774; O 1.087 0.269 -2.840; C -1.224 -0.053 1.483; O -1.994 -0.072 2.311", "run_times": ["ωB97X-D3(BJ) relaxations of a neutral species, with its vibrations, and its single points in four functionals and with spin–orbit coupling, and its ions at that structure, its Hartree–Fock orbitals and its dipole in small fields, in PySCF (8 atoms): 766 s on 8 vCPUs (AMD EPYC).", "ωB97X-D3(BJ) single points of a neutral and its cation, with the neutral's Hartree–Fock orbitals and G0W0 levels, in PySCF (8 atoms): 43 s on 4 vCPUs (AMD EPYC)."]}